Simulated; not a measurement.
{"material": "amorphous Al₀.₇Zr₀.₃O₁.₄₁N₀.₁₆ on GaN", "family": "amorphous insulators on GaN and silicon carbide", "design": {"channel": "GaN", "host": "Al", "guest": "Zr", "share": 0.3, "nitrogen": 0.1}, "what": "one periodic stack of amorphous Al₀.₇Zr₀.₃O₁.₄₁N₀.₁₆ and GaN(0001), with two interfaces", "formula": "Al32Ga120Zr14H18N128O73", "method": "Quenched from the melt with the learned potential PET-MAD, and partly relaxed in r²SCAN with the channel's inner planes held. The barriers use this stack's line-up, HSE06 edges for the channel, and dielectric-dependent PBE0 edges for the vibrating glass. The channel is two mirrored halves, whose backs are capped with hydrogen and face each other across a gap.", "check_against_measurements": {"summary": "Barriers for holes were compared with 18 photoemission values from three groups, mostly of simple oxides on GaN. A change of insulator within one group's values was 0.63 eV off, against 1.03 eV for predicting no change, but among the metal oxides alone it was hardly better than predicting no change. Barriers for electrons failed the same check (1.6 eV off, no better than no change), and oxynitrides, the interface's own dipole and the other properties are unchecked.", "properties": {"barrier for holes": {"bar": "missed, with an error in a change of 0.63 eV, where 0.5 was allowed and predicting no change gives 1.03", "least_change_taken_as_resolved": "0.65 eV"}}, "failed": {"barrier for electrons": "an error in a change of 1.63 eV, against a bar of 0.50 and 1.60 for predicting no change"}}, "known_limit": "Against 12 measured cases on GaN and SiC, ten of this method's conduction edges were within about 0.8 eV, as often high as low. MgO's was about 3 eV too low, and that of an oxide of Al and Ti 1.5 eV too high. So a change in the barrier for electrons between insulators was no better than predicting none.", "caveats": ["By our own rule, a cell is partly crystallised if its cations' strongest Bragg peak is over half a perfect crystal's. Glassy ones have 0.15 to 0.4 of it, and some lie between.", "The hybrid's gaps of these glasses can miss those of real films by about 2 eV either way. Silica's is 9.9 eV against a measured 8.9 (Afanas'ev and Stesmans, 2000), and MgO's barriers on GaN are 2.3 eV for holes and 0.1 for electrons, against a measured 1.2 and 2.8 (Supardan and colleagues, 2019)."], "against_photoemission": "This very pair wasn't compared. In the check's Al₂O₃ on GaN, the insulator's conduction edge over the channel's valence edge is 0.13 eV above the median of 3 series of measurements (whose values span 0.8 eV), and the barrier for holes is within 0.1 eV of the median of 2 series of measurements (whose values span 0.8 eV). Nitrogen moves the valence edge, and this design may miss by another amount.", "quench_ps": 13.8, "partly_crystallised": false, "strongest_bragg_peak_of_the_cations": 0.232, "barriers_ev": {"electrons": 2.136, "holes": 0.726}, "r2scan_gap_at_one_k_point_ev": 2.258, "largest_force_left_ev_angstrom": 0.082, "structure_from_learned_potential": {"lattice_angstrom": [[9.567, 5.524, 0.0], [-9.567, 5.524, 0.0], [0.0, 0.0, 45.028]], "sites_fractional": [["Ga", 0.0027, 0.5026, 0.6231], ["Ga", 0.1671, 0.8343, 0.6235], ["Ga", 0.9996, 0.0015, 0.6223], ["Ga", 0.1688, 0.337, 0.6227], ["Ga", 0.3387, 0.6724, 0.6235], ["Ga", 0.3328, 0.1689, 0.6257], ["Ga", 0.5062, 0.5041, 0.6259], ["Ga", 0.6677, 0.8371, 0.6205], ["Ga", 0.4995, 0.0043, 0.6221], ["Ga", 0.6688, 0.3403, 0.6216], ["Ga", 0.8363, 0.6696, 0.6215], ["Ga", 0.834, 0.1691, 0.6197], ["N", 0.1697, 0.6678, 0.6092], ["N", 0.3306, 0.0022, 0.609], ["N", 0.1666, 0.1675, 0.6092], ["N", 0.3394, 0.5046, 0.6105], ["N", 0.5024, 0.8391, 0.6081], ["N", 0.4981, 0.336, 0.6094], ["N", 0.6689, 0.6682, 0.6085], ["N", 0.8356, 0.0021, 0.6077], ["N", 0.666, 0.1713, 0.6083], ["N", 0.8377, 0.5045, 0.6084], ["N", 0.0019, 0.8364, 0.6088], ["N", 0.0033, 0.3385, 0.6082], ["Ga", 0.1672, 0.6668, 0.5657], ["Ga", 0.3325, 0.0006, 0.5658], ["Ga", 0.1672, 0.1667, 0.5658], ["Ga", 0.3349, 0.5009, 0.5663], ["Ga", 0.4999, 0.8341, 0.565], ["Ga", 0.4987, 0.3336, 0.566], ["Ga", 0.6663, 0.6657, 0.5653], ["Ga", 0.834, 0.0, 0.5646], ["Ga", 0.6659, 0.1671, 0.565], ["Ga", 0.8342, 0.5004, 0.565], ["Ga", 0.0007, 0.8339, 0.5653], ["Ga", 0.0012, 0.3348, 0.5651], ["N", 0.0, 0.5, 0.5512], ["N", 0.1667, 0.8333, 0.5512], ["N", 0.0, 0.0, 0.5512], ["N", 0.1667, 0.3333, 0.5512], ["N", 0.3333, 0.6667, 0.5512], ["N", 0.3333, 0.1667, 0.5512], ["N", 0.5, 0.5, 0.5512], ["N", 0.6667, 0.8333, 0.5512], ["N", 0.5, 0.0, 0.5512], ["N", 0.6667, 0.3333, 0.5512], ["N", 0.8333, 0.6667, 0.5512], ["N", 0.8333, 0.1667, 0.5512], ["Ga", 0.0, 0.5, 0.5077], ["Ga", 0.1667, 0.8333, 0.5077], ["Ga", 0.0, 0.0, 0.5077], ["Ga", 0.1667, 0.3333, 0.5077], ["Ga", 0.3333, 0.6667, 0.5077], ["Ga", 0.3333, 0.1667, 0.5077], ["Ga", 0.5, 0.5, 0.5077], ["Ga", 0.6667, 0.8333, 0.5077], ["Ga", 0.5, 0.0, 0.5077], ["Ga", 0.6667, 0.3333, 0.5077], ["Ga", 0.8333, 0.6667, 0.5077], ["Ga", 0.8333, 0.1667, 0.5077], ["N", 0.1667, 0.6667, 0.4935], ["N", 0.3333, 1.0, 0.4935], ["N", 0.1667, 0.1667, 0.4935], ["N", 0.3333, 0.5, 0.4935], ["N", 0.5, 0.8333, 0.4935], ["N", 0.5, 0.3333, 0.4935], ["N", 0.6667, 0.6667, 0.4935], ["N", 0.8333, 1.0, 0.4935], ["N", 0.6667, 0.1667, 0.4935], ["N", 0.8333, 0.5, 0.4935], ["N", 0.0, 0.8333, 0.4935], ["N", 1.0, 0.3333, 0.4935], ["Ga", 0.1667, 0.6667, 0.4501], ["Ga", 0.3333, 1.0, 0.4501], ["Ga", 0.1667, 0.1667, 0.4501], ["Ga", 0.3333, 0.5, 0.4501], ["Ga", 0.5, 0.8333, 0.4501], ["Ga", 0.5, 0.3333, 0.4501], ["Ga", 0.6667, 0.6667, 0.4501], ["Ga", 0.8333, 1.0, 0.4501], ["Ga", 0.6667, 0.1667, 0.4501], ["Ga", 0.8333, 0.5, 0.4501], ["Ga", 0.0, 0.8333, 0.4501], ["Ga", 1.0, 0.3333, 0.4501], ["N", 0.0, 0.5, 0.4359], ["N", 0.1667, 0.8333, 0.4359], ["N", 0.0, 0.0, 0.4359], ["N", 0.1667, 0.3333, 0.4359], ["N", 0.3333, 0.6667, 0.4359], ["N", 0.3333, 0.1667, 0.4359], ["N", 0.5, 0.5, 0.4359], ["N", 0.6667, 0.8333, 0.4359], ["N", 0.5, 0.0, 0.4359], ["N", 0.6667, 0.3333, 0.4359], ["N", 0.8333, 0.6667, 0.4359], ["N", 0.8333, 0.1667, 0.4359], ["Ga", 0.0, 0.5, 0.3924], ["Ga", 0.1667, 0.8333, 0.3924], ["Ga", 0.0, 0.0, 0.3924], ["Ga", 0.1667, 0.3333, 0.3924], ["Ga", 0.3333, 0.6667, 0.3924], ["Ga", 0.3333, 0.1667, 0.3924], ["Ga", 0.5, 0.5, 0.3924], ["Ga", 0.6667, 0.8333, 0.3924], ["Ga", 0.5, 0.0, 0.3924], ["Ga", 0.6667, 0.3333, 0.3924], ["Ga", 0.8333, 0.6667, 0.3924], ["Ga", 0.8333, 0.1667, 0.3924], ["N", 0.1667, 0.6667, 0.3782], ["N", 0.3333, 1.0, 0.3782], ["N", 0.1667, 0.1667, 0.3782], ["N", 0.3333, 0.5, 0.3782], ["N", 0.5, 0.8333, 0.3782], ["N", 0.5, 0.3333, 0.3782], ["N", 0.6667, 0.6667, 0.3782], ["N", 0.8333, 1.0, 0.3782], ["N", 0.6667, 0.1667, 0.3782], ["N", 0.8333, 0.5, 0.3782], ["N", 0.0, 0.8333, 0.3782], ["N", 1.0, 0.3333, 0.3782], ["H", 0.3333, 1.0, 0.3555], ["H", 0.1667, 0.1667, 0.3555], ["H", 0.3333, 0.5, 0.3555], ["H", 0.5, 0.8333, 0.3555], ["H", 0.6667, 0.6667, 0.3555], ["H", 0.6667, 0.1667, 0.3555], ["H", 0.8333, 0.5, 0.3555], ["H", 0.0, 0.8333, 0.3555], ["H", 1.0, 0.3333, 0.3555], ["Ga", 0.0, 0.4973, 0.0], ["Ga", 0.1691, 0.8351, 0.0008], ["Ga", 0.0017, 0.9971, 0.002], ["Ga", 0.1625, 0.329, 0.9968], ["Ga", 0.3403, 0.6694, 0.9963], ["Ga", 0.3359, 0.1715, 0.9997], ["Ga", 0.5016, 0.5034, 0.0009], ["Ga", 0.6732, 0.835, 0.9997], ["Ga", 0.4982, 0.0, 0.0021], ["Ga", 0.6702, 0.3273, 0.0036], ["Ga", 0.8349, 0.6596, 0.0003], ["Ga", 0.832, 0.1623, 0.0018], ["N", 0.1722, 0.6676, 0.0123], ["N", 0.3319, 0.0019, 0.0151], ["N", 0.1669, 0.1674, 0.014], ["N", 0.3298, 0.4985, 0.0124], ["N", 0.5038, 0.8329, 0.0133], ["N", 0.5043, 0.3365, 0.0144], ["N", 0.671, 0.6671, 0.014], ["N", 0.8361, 0.9972, 0.0154], ["N", 0.6657, 0.1601, 0.017], ["N", 0.8351, 0.4977, 0.0158], ["N", 0.9999, 0.8284, 0.0148], ["N", 0.0003, 0.3304, 0.014], ["Ga", 0.1681, 0.6668, 0.0567], ["Ga", 0.333, 0.0006, 0.058], ["Ga", 0.1669, 0.1676, 0.0573], ["Ga", 0.3318, 0.4997, 0.0566], ["Ga", 0.5004, 0.8327, 0.0571], ["Ga", 0.5003, 0.3336, 0.0578], ["Ga", 0.6677, 0.667, 0.0576], ["Ga", 0.8334, 0.9994, 0.0582], ["Ga", 0.6667, 0.1655, 0.0591], ["Ga", 0.8341, 0.5003, 0.0584], ["Ga", 0.9999, 0.8325, 0.0579], ["Ga", 0.0006, 0.3329, 0.0573], ["N", 0.0, 0.5, 0.0719], ["N", 0.1667, 0.8333, 0.0719], ["N", 0.0, 0.0, 0.0719], ["N", 0.1667, 0.3333, 0.0719], ["N", 0.3333, 0.6667, 0.0719], ["N", 0.3333, 0.1667, 0.0719], ["N", 0.5, 0.5, 0.0719], ["N", 0.6667, 0.8333, 0.0719], ["N", 0.5, 0.0, 0.0719], ["N", 0.6667, 0.3333, 0.0719], ["N", 0.8333, 0.6667, 0.0719], ["N", 0.8333, 0.1667, 0.0719], ["Ga", 0.0, 0.5, 0.1154], ["Ga", 0.1667, 0.8333, 0.1154], ["Ga", 0.0, 0.0, 0.1154], ["Ga", 0.1667, 0.3333, 0.1154], ["Ga", 0.3333, 0.6667, 0.1154], ["Ga", 0.3333, 0.1667, 0.1154], ["Ga", 0.5, 0.5, 0.1154], ["Ga", 0.6667, 0.8333, 0.1154], ["Ga", 0.5, 0.0, 0.1154], ["Ga", 0.6667, 0.3333, 0.1154], ["Ga", 0.8333, 0.6667, 0.1154], ["Ga", 0.8333, 0.1667, 0.1154], ["N", 0.1667, 0.6667, 0.1296], ["N", 0.3333, 1.0, 0.1296], ["N", 0.1667, 0.1667, 0.1296], ["N", 0.3333, 0.5, 0.1296], ["N", 0.5, 0.8333, 0.1296], ["N", 0.5, 0.3333, 0.1296], ["N", 0.6667, 0.6667, 0.1296], ["N", 0.8333, 1.0, 0.1296], ["N", 0.6667, 0.1667, 0.1296], ["N", 0.8333, 0.5, 0.1296], ["N", 0.0, 0.8333, 0.1296], ["N", 1.0, 0.3333, 0.1296], ["Ga", 0.1667, 0.6667, 0.173], ["Ga", 0.3333, 1.0, 0.173], ["Ga", 0.1667, 0.1667, 0.173], ["Ga", 0.3333, 0.5, 0.173], ["Ga", 0.5, 0.8333, 0.173], ["Ga", 0.5, 0.3333, 0.173], ["Ga", 0.6667, 0.6667, 0.173], ["Ga", 0.8333, 1.0, 0.173], ["Ga", 0.6667, 0.1667, 0.173], ["Ga", 0.8333, 0.5, 0.173], ["Ga", 0.0, 0.8333, 0.173], ["Ga", 1.0, 0.3333, 0.173], ["N", 0.0, 0.5, 0.1873], ["N", 0.1667, 0.8333, 0.1873], ["N", 0.0, 0.0, 0.1873], ["N", 0.1667, 0.3333, 0.1873], ["N", 0.3333, 0.6667, 0.1873], ["N", 0.3333, 0.1667, 0.1873], ["N", 0.5, 0.5, 0.1873], ["N", 0.6667, 0.8333, 0.1873], ["N", 0.5, 0.0, 0.1873], ["N", 0.6667, 0.3333, 0.1873], ["N", 0.8333, 0.6667, 0.1873], ["N", 0.8333, 0.1667, 0.1873], ["Ga", 0.0, 0.5, 0.2307], ["Ga", 0.1667, 0.8333, 0.2307], ["Ga", 0.0, 0.0, 0.2307], ["Ga", 0.1667, 0.3333, 0.2307], ["Ga", 0.3333, 0.6667, 0.2307], ["Ga", 0.3333, 0.1667, 0.2307], ["Ga", 0.5, 0.5, 0.2307], ["Ga", 0.6667, 0.8333, 0.2307], ["Ga", 0.5, 0.0, 0.2307], ["Ga", 0.6667, 0.3333, 0.2307], ["Ga", 0.8333, 0.6667, 0.2307], ["Ga", 0.8333, 0.1667, 0.2307], ["N", 0.1667, 0.6667, 0.2449], ["N", 0.3333, 1.0, 0.2449], ["N", 0.1667, 0.1667, 0.2449], ["N", 0.3333, 0.5, 0.2449], ["N", 0.5, 0.8333, 0.2449], ["N", 0.5, 0.3333, 0.2449], ["N", 0.6667, 0.6667, 0.2449], ["N", 0.8333, 1.0, 0.2449], ["N", 0.6667, 0.1667, 0.2449], ["N", 0.8333, 0.5, 0.2449], ["N", 0.0, 0.8333, 0.2449], ["N", 1.0, 0.3333, 0.2449], ["H", 0.3333, 1.0, 0.2676], ["H", 0.1667, 0.1667, 0.2676], ["H", 0.3333, 0.5, 0.2676], ["H", 0.5, 0.8333, 0.2676], ["H", 0.6667, 0.6667, 0.2676], ["H", 0.6667, 0.1667, 0.2676], ["H", 0.8333, 0.5, 0.2676], ["H", 0.0, 0.8333, 0.2676], ["H", 1.0, 0.3333, 0.2676], ["O", 0.6671, 0.3662, 0.6622], ["O", 0.0654, 0.471, 0.8085], ["O", 0.1707, 0.8689, 0.959], ["O", 0.3929, 0.4736, 0.7467], ["O", 0.6586, 0.6513, 0.834], ["O", 0.8858, 0.8192, 0.7997], ["Al", 0.4403, 0.7575, 0.7838], ["Zr", 0.4311, 0.0878, 0.8809], ["O", 0.1383, 0.306, 0.9552], ["Al", 0.8333, 0.5471, 0.7507], ["Al", 0.8988, 0.4819, 0.8714], ["O", 0.3946, 0.1676, 0.766], ["Al", 0.48, 0.5416, 0.825], ["O", 0.6277, 0.8474, 0.7774], ["O", 0.8783, 0.049, 0.76], ["O", 0.0011, 0.8857, 0.7441], ["Al", 0.3226, 0.0216, 0.9424], ["O", 0.3267, 0.7501, 0.8482], ["O", 0.987, 0.4998, 0.6655], ["O", 0.5831, 0.1865, 0.913], ["Al", 0.4291, 0.0194, 0.7597], ["O", 0.2384, 0.0698, 0.9079], ["O", 0.469, 0.3994, 0.8029], ["Al", 0.7262, 0.2501, 0.7449], ["O", 0.0144, 0.2268, 0.71], ["O", 0.4246, 0.0346, 0.7178], ["N", 0.8735, 0.392, 0.9085], ["O", 0.8498, 0.5609, 0.7107], ["O", 0.5029, 0.5175, 0.9597], ["Al", 0.2778, 0.4944, 0.7712], ["O", 0.9461, 0.8345, 0.9101], ["Zr", 0.3761, 0.1941, 0.8183], ["O", 0.1308, 0.4117, 0.8815], ["O", 0.1221, 0.3196, 0.7736], ["O", 0.2776, 0.6541, 0.76], ["Al", 0.6877, 0.51, 0.686], ["O", 0.3424, 0.3521, 0.9142], ["Zr", 0.5372, 0.7007, 0.6921], ["O", 0.9885, 0.9677, 0.9609], ["O", 0.6864, 0.8358, 0.6613], ["O", 0.9004, 0.3112, 0.7527], ["Al", 0.1053, 0.0473, 0.8809], ["O", 0.2109, 0.1857, 0.8558], ["Al", 0.3384, 0.3337, 0.875], ["Al", 0.1738, 0.0145, 0.7572], ["O", 0.1562, 0.3211, 0.6631], ["O", 0.3808, 0.6974, 0.9554], ["O", 0.7066, 0.3082, 0.9646], ["Al", 0.6811, 0.1791, 0.8308], ["O", 0.9868, 0.9844, 0.6661], ["Zr", 0.3426, 0.8452, 0.691], ["N", 0.3271, 0.1731, 0.6681], ["Al", 0.0401, 0.1885, 0.7459], ["O", 0.9967, 0.6132, 0.7681], ["Al", 0.7646, 0.6411, 0.8062], ["Al", 0.0501, 0.902, 0.8172], ["O", 0.4148, 0.9005, 0.7934], ["Al", 0.9971, 0.8184, 0.9457], ["Zr", 0.8118, 0.8309, 0.7542], ["Al", 0.9669, 0.3194, 0.7882], ["O", 0.242, 0.8974, 0.7557], ["O", 0.8486, 0.6808, 0.6646], ["Al", 0.6137, 0.9342, 0.8871], ["O", 0.6948, 0.8262, 0.958], ["Al", 0.1992, 0.2025, 0.9335], ["O", 0.4711, 0.7812, 0.9031], ["Zr", 0.8049, 0.7549, 0.8756], ["O", 0.719, 0.2385, 0.7065], ["Al", 0.6552, 0.1439, 0.9456], ["Zr", 0.5082, 0.1914, 0.6875], ["Zr", 0.5559, 0.688, 0.9286], ["Zr", 0.0739, 0.4326, 0.9224], ["Al", 0.8182, 0.4607, 0.9421], ["N", 0.7305, 0.8662, 0.8969], ["O", 0.7926, 0.3145, 0.855], ["O", 0.169, 0.1445, 0.7328], ["Zr", 0.2165, 0.5459, 0.8464], ["O", 0.3767, 0.7071, 0.6639], ["O", 0.169, 0.0508, 0.7965], ["N", 0.4855, 0.2979, 0.8676], ["O", 0.718, 0.6094, 0.7668], ["Zr", 0.9106, 0.3083, 0.6892], ["O", 0.6969, 0.3775, 0.7594], ["Al", 0.8308, 0.8307, 0.6786], ["N", 0.7274, 0.7565, 0.7124], ["O", 0.0406, 0.1232, 0.9091], ["Zr", 0.1517, 0.1663, 0.6857], ["O", 0.4788, 0.0126, 0.6628], ["O", 0.3717, 0.485, 0.8563], ["O", 0.5509, 0.5412, 0.6671], ["O", 0.6438, 0.4316, 0.9264], ["O", 0.9971, 0.9127, 0.8545], ["O", 0.6004, 0.597, 0.895], ["O", 0.8334, 0.5407, 0.8164], ["O", 0.0494, 0.5874, 0.8525], ["Zr", 0.8514, 0.9973, 0.931], ["O", 0.167, 0.6305, 0.9158], ["Al", 0.3284, 0.7654, 0.924], ["O", 0.144, 0.6977, 0.7119], ["Al", 0.7346, 0.222, 0.89], ["N", 0.3406, 0.1903, 0.9579], ["O", 0.1512, 0.8006, 0.664], ["O", 0.9813, 0.4807, 0.9602], ["O", 0.7301, 0.0835, 0.9125], ["O", 0.3527, 0.9284, 0.9135], ["Al", 0.6243, 0.4503, 0.8878], ["Al", 0.0068, 0.6545, 0.6848], ["Al", 0.4733, 0.3634, 0.941], ["O", 0.4644, 0.8014, 0.716], ["O", 0.5468, 0.1877, 0.8131], ["O", 0.792, 0.1137, 0.9626], ["O", 0.5549, 0.3792, 0.712], ["O", 0.8704, 0.6481, 0.9591], ["N", 0.3738, 0.5939, 0.8046], ["N", 0.5976, 0.0561, 0.8627], ["Al", 0.1599, 0.7134, 0.7507], ["O", 0.3127, 0.007, 0.8432], ["O", 0.123, 0.7877, 0.8136], ["Zr", 0.5048, 0.3827, 0.7562], ["O", 0.4861, 0.0274, 0.9617], ["Al", 0.0086, 0.5995, 0.8124], ["Al", 0.3015, 0.8603, 0.8252], ["Al", 0.725, 0.0316, 0.7774], ["O", 0.8059, 0.1692, 0.8052], ["O", 0.8354, 0.1724, 0.6597], ["O", 0.6165, 0.0843, 0.7596], ["O", 0.7996, 0.5645, 0.8773]]}, "structure_after_r2scan": {"lattice_angstrom": [[9.567, 5.524, 0.0], [-9.567, 5.524, 0.0], [0.0, 0.0, 45.028]], "sites_fractional": [["Ga", 0.0009, 0.5004, 0.6236], ["Ga", 0.1652, 0.8326, 0.6235], ["Ga", 0.9982, 0.0001, 0.6225], ["Ga", 0.168, 0.3356, 0.6226], ["Ga", 0.337, 0.6709, 0.6233], ["Ga", 0.3305, 0.1667, 0.6255], ["Ga", 0.5046, 0.5027, 0.6257], ["Ga", 0.6662, 0.8357, 0.6207], ["Ga", 0.4977, 0.0025, 0.6222], ["Ga", 0.6669, 0.3384, 0.6219], ["Ga", 0.8349, 0.6684, 0.6217], ["Ga", 0.8329, 0.1683, 0.6205], ["N", 0.1677, 0.6658, 0.6092], ["N", 0.3291, 0.0002, 0.6089], ["N", 0.1645, 0.1657, 0.609], ["N", 0.3385, 0.5036, 0.6102], ["N", 0.5014, 0.8381, 0.6081], ["N", 0.4969, 0.3348, 0.6094], ["N", 0.668, 0.6672, 0.6085], ["N", 0.8345, 0.0016, 0.6079], ["N", 0.6647, 0.1698, 0.6085], ["N", 0.8362, 0.5031, 0.6086], ["N", 0.0004, 0.8352, 0.6088], ["N", 0.002, 0.3371, 0.6083], ["Ga", 0.1669, 0.6664, 0.5658], ["Ga", 0.3323, 0.0004, 0.5658], ["Ga", 0.1669, 0.1664, 0.5658], ["Ga", 0.3349, 0.5008, 0.5663], ["Ga", 0.4998, 0.8341, 0.5651], ["Ga", 0.4986, 0.3335, 0.5661], ["Ga", 0.6663, 0.6657, 0.5654], ["Ga", 0.834, 0.0002, 0.5649], ["Ga", 0.6658, 0.1669, 0.5652], ["Ga", 0.834, 0.5003, 0.5653], ["Ga", 0.0005, 0.8339, 0.5654], ["Ga", 0.001, 0.3347, 0.5653], ["N", 0.0, 0.5, 0.5512], ["N", 0.1667, 0.8333, 0.5512], ["N", 0.0, 0.0, 0.5512], ["N", 0.1667, 0.3333, 0.5512], ["N", 0.3333, 0.6667, 0.5512], ["N", 0.3333, 0.1667, 0.5512], ["N", 0.5, 0.5, 0.5512], ["N", 0.6667, 0.8333, 0.5512], ["N", 0.5, 0.0, 0.5512], ["N", 0.6667, 0.3333, 0.5512], ["N", 0.8333, 0.6667, 0.5512], ["N", 0.8333, 0.1667, 0.5512], ["Ga", 0.0, 0.5, 0.5077], ["Ga", 0.1667, 0.8333, 0.5077], ["Ga", 0.0, 0.0, 0.5077], ["Ga", 0.1667, 0.3333, 0.5077], ["Ga", 0.3333, 0.6667, 0.5077], ["Ga", 0.3333, 0.1667, 0.5077], ["Ga", 0.5, 0.5, 0.5077], ["Ga", 0.6667, 0.8333, 0.5077], ["Ga", 0.5, 0.0, 0.5077], ["Ga", 0.6667, 0.3333, 0.5077], ["Ga", 0.8333, 0.6667, 0.5077], ["Ga", 0.8333, 0.1667, 0.5077], ["N", 0.1667, 0.6667, 0.4935], ["N", 0.3333, 1.0, 0.4935], ["N", 0.1667, 0.1667, 0.4935], ["N", 0.3333, 0.5, 0.4935], ["N", 0.5, 0.8333, 0.4935], ["N", 0.5, 0.3333, 0.4935], ["N", 0.6667, 0.6667, 0.4935], ["N", 0.8333, 1.0, 0.4935], ["N", 0.6667, 0.1667, 0.4935], ["N", 0.8333, 0.5, 0.4935], ["N", 0.0, 0.8333, 0.4935], ["N", 1.0, 0.3333, 0.4935], ["Ga", 0.1667, 0.6667, 0.4501], ["Ga", 0.3333, 1.0, 0.4501], ["Ga", 0.1667, 0.1667, 0.4501], ["Ga", 0.3333, 0.5, 0.4501], ["Ga", 0.5, 0.8333, 0.4501], ["Ga", 0.5, 0.3333, 0.4501], ["Ga", 0.6667, 0.6667, 0.4501], ["Ga", 0.8333, 1.0, 0.4501], ["Ga", 0.6667, 0.1667, 0.4501], ["Ga", 0.8333, 0.5, 0.4501], ["Ga", 0.0, 0.8333, 0.4501], ["Ga", 1.0, 0.3333, 0.4501], ["N", 0.0, 0.5, 0.4359], ["N", 0.1667, 0.8333, 0.4359], ["N", 0.0, 0.0, 0.4359], ["N", 0.1667, 0.3333, 0.4359], ["N", 0.3333, 0.6667, 0.4359], ["N", 0.3333, 0.1667, 0.4359], ["N", 0.5, 0.5, 0.4359], ["N", 0.6667, 0.8333, 0.4359], ["N", 0.5, 0.0, 0.4359], ["N", 0.6667, 0.3333, 0.4359], ["N", 0.8333, 0.6667, 0.4359], ["N", 0.8333, 0.1667, 0.4359], ["Ga", 0.0, 0.5, 0.3924], ["Ga", 0.1667, 0.8333, 0.3924], ["Ga", 0.0, 0.0, 0.3924], ["Ga", 0.1667, 0.3333, 0.3924], ["Ga", 0.3333, 0.6667, 0.3924], ["Ga", 0.3333, 0.1667, 0.3924], ["Ga", 0.5, 0.5, 0.3924], ["Ga", 0.6667, 0.8333, 0.3924], ["Ga", 0.5, 0.0, 0.3924], ["Ga", 0.6667, 0.3333, 0.3924], ["Ga", 0.8333, 0.6667, 0.3924], ["Ga", 0.8333, 0.1667, 0.3924], ["N", 0.1667, 0.6667, 0.3782], ["N", 0.3333, 1.0, 0.3782], ["N", 0.1667, 0.1667, 0.3782], ["N", 0.3333, 0.5, 0.3782], ["N", 0.5, 0.8333, 0.3782], ["N", 0.5, 0.3333, 0.3782], ["N", 0.6667, 0.6667, 0.3782], ["N", 0.8333, 1.0, 0.3782], ["N", 0.6667, 0.1667, 0.3782], ["N", 0.8333, 0.5, 0.3782], ["N", 0.0, 0.8333, 0.3782], ["N", 1.0, 0.3333, 0.3782], ["H", 0.3333, 1.0, 0.3555], ["H", 0.1667, 0.1667, 0.3555], ["H", 0.3333, 0.5, 0.3555], ["H", 0.5, 0.8333, 0.3555], ["H", 0.6667, 0.6667, 0.3555], ["H", 0.6667, 0.1667, 0.3555], ["H", 0.8333, 0.5, 0.3555], ["H", 0.0, 0.8333, 0.3555], ["H", 1.0, 0.3333, 0.3555], ["Ga", 0.9979, 0.4966, 0.9995], ["Ga", 0.167, 0.8345, 0.0007], ["Ga", 0.9995, 0.9957, 0.0017], ["Ga", 0.1604, 0.3283, 0.9969], ["Ga", 0.3382, 0.6685, 0.9964], ["Ga", 0.3341, 0.1707, 0.9999], ["Ga", 0.4996, 0.5023, 0.0009], ["Ga", 0.6708, 0.8342, 0.9999], ["Ga", 0.4963, 0.9994, 0.002], ["Ga", 0.6686, 0.3275, 0.0035], ["Ga", 0.8336, 0.6599, 0.9996], ["Ga", 0.8306, 0.163, 0.0018], ["N", 0.1701, 0.6669, 0.0121], ["N", 0.3302, 0.0011, 0.0151], ["N", 0.1646, 0.1663, 0.0139], ["N", 0.3284, 0.498, 0.0125], ["N", 0.502, 0.8324, 0.0134], ["N", 0.5028, 0.3361, 0.0145], ["N", 0.6696, 0.6666, 0.0138], ["N", 0.8346, 0.9973, 0.0152], ["N", 0.6643, 0.1602, 0.0168], ["N", 0.8339, 0.4982, 0.0154], ["N", 0.998, 0.8276, 0.0147], ["N", 0.9991, 0.3307, 0.014], ["Ga", 0.1678, 0.6667, 0.0566], ["Ga", 0.3328, 0.0005, 0.058], ["Ga", 0.1665, 0.1675, 0.0572], ["Ga", 0.3314, 0.4996, 0.0566], ["Ga", 0.5001, 0.8328, 0.0571], ["Ga", 0.5001, 0.3337, 0.0578], ["Ga", 0.6677, 0.6669, 0.0574], ["Ga", 0.8333, 0.9995, 0.058], ["Ga", 0.6665, 0.1655, 0.059], ["Ga", 0.834, 0.5005, 0.0581], ["Ga", 0.9996, 0.8323, 0.0578], ["Ga", 0.0006, 0.3331, 0.0572], ["N", 0.0, 0.5, 0.0719], ["N", 0.1667, 0.8333, 0.0719], ["N", 0.0, 0.0, 0.0719], ["N", 0.1667, 0.3333, 0.0719], ["N", 0.3333, 0.6667, 0.0719], ["N", 0.3333, 0.1667, 0.0719], ["N", 0.5, 0.5, 0.0719], ["N", 0.6667, 0.8333, 0.0719], ["N", 0.5, 0.0, 0.0719], ["N", 0.6667, 0.3333, 0.0719], ["N", 0.8333, 0.6667, 0.0719], ["N", 0.8333, 0.1667, 0.0719], ["Ga", 0.0, 0.5, 0.1154], ["Ga", 0.1667, 0.8333, 0.1154], ["Ga", 0.0, 0.0, 0.1154], ["Ga", 0.1667, 0.3333, 0.1154], ["Ga", 0.3333, 0.6667, 0.1154], ["Ga", 0.3333, 0.1667, 0.1154], ["Ga", 0.5, 0.5, 0.1154], ["Ga", 0.6667, 0.8333, 0.1154], ["Ga", 0.5, 0.0, 0.1154], ["Ga", 0.6667, 0.3333, 0.1154], ["Ga", 0.8333, 0.6667, 0.1154], ["Ga", 0.8333, 0.1667, 0.1154], ["N", 0.1667, 0.6667, 0.1296], ["N", 0.3333, 1.0, 0.1296], ["N", 0.1667, 0.1667, 0.1296], ["N", 0.3333, 0.5, 0.1296], ["N", 0.5, 0.8333, 0.1296], ["N", 0.5, 0.3333, 0.1296], ["N", 0.6667, 0.6667, 0.1296], ["N", 0.8333, 1.0, 0.1296], ["N", 0.6667, 0.1667, 0.1296], ["N", 0.8333, 0.5, 0.1296], ["N", 0.0, 0.8333, 0.1296], ["N", 1.0, 0.3333, 0.1296], ["Ga", 0.1667, 0.6667, 0.173], ["Ga", 0.3333, 1.0, 0.173], ["Ga", 0.1667, 0.1667, 0.173], ["Ga", 0.3333, 0.5, 0.173], ["Ga", 0.5, 0.8333, 0.173], ["Ga", 0.5, 0.3333, 0.173], ["Ga", 0.6667, 0.6667, 0.173], ["Ga", 0.8333, 1.0, 0.173], ["Ga", 0.6667, 0.1667, 0.173], ["Ga", 0.8333, 0.5, 0.173], ["Ga", 0.0, 0.8333, 0.173], ["Ga", 1.0, 0.3333, 0.173], ["N", 0.0, 0.5, 0.1873], ["N", 0.1667, 0.8333, 0.1873], ["N", 0.0, 0.0, 0.1873], ["N", 0.1667, 0.3333, 0.1873], ["N", 0.3333, 0.6667, 0.1873], ["N", 0.3333, 0.1667, 0.1873], ["N", 0.5, 0.5, 0.1873], ["N", 0.6667, 0.8333, 0.1873], ["N", 0.5, 0.0, 0.1873], ["N", 0.6667, 0.3333, 0.1873], ["N", 0.8333, 0.6667, 0.1873], ["N", 0.8333, 0.1667, 0.1873], ["Ga", 0.0, 0.5, 0.2307], ["Ga", 0.1667, 0.8333, 0.2307], ["Ga", 0.0, 0.0, 0.2307], ["Ga", 0.1667, 0.3333, 0.2307], ["Ga", 0.3333, 0.6667, 0.2307], ["Ga", 0.3333, 0.1667, 0.2307], ["Ga", 0.5, 0.5, 0.2307], ["Ga", 0.6667, 0.8333, 0.2307], ["Ga", 0.5, 0.0, 0.2307], ["Ga", 0.6667, 0.3333, 0.2307], ["Ga", 0.8333, 0.6667, 0.2307], ["Ga", 0.8333, 0.1667, 0.2307], ["N", 0.1667, 0.6667, 0.2449], ["N", 0.3333, 1.0, 0.2449], ["N", 0.1667, 0.1667, 0.2449], ["N", 0.3333, 0.5, 0.2449], ["N", 0.5, 0.8333, 0.2449], ["N", 0.5, 0.3333, 0.2449], ["N", 0.6667, 0.6667, 0.2449], ["N", 0.8333, 1.0, 0.2449], ["N", 0.6667, 0.1667, 0.2449], ["N", 0.8333, 0.5, 0.2449], ["N", 0.0, 0.8333, 0.2449], ["N", 1.0, 0.3333, 0.2449], ["H", 0.3333, 1.0, 0.2676], ["H", 0.1667, 0.1667, 0.2676], ["H", 0.3333, 0.5, 0.2676], ["H", 0.5, 0.8333, 0.2676], ["H", 0.6667, 0.6667, 0.2676], ["H", 0.6667, 0.1667, 0.2676], ["H", 0.8333, 0.5, 0.2676], ["H", 0.0, 0.8333, 0.2676], ["H", 1.0, 0.3333, 0.2676], ["O", 0.6611, 0.3605, 0.6624], ["O", 0.0545, 0.467, 0.8079], ["O", 0.166, 0.8668, 0.9591], ["O", 0.3837, 0.4699, 0.7463], ["O", 0.6475, 0.6467, 0.8338], ["O", 0.8759, 0.8142, 0.7988], ["Al", 0.4309, 0.7513, 0.7838], ["Zr", 0.4215, 0.0823, 0.8811], ["O", 0.133, 0.3034, 0.9555], ["Al", 0.8219, 0.5415, 0.7507], ["Al", 0.8879, 0.4754, 0.8712], ["O", 0.3836, 0.1607, 0.7653], ["Al", 0.4677, 0.5335, 0.825], ["O", 0.6191, 0.8425, 0.7773], ["O", 0.8691, 0.0468, 0.7589], ["O", 0.9965, 0.8895, 0.7436], ["Al", 0.3185, 0.0185, 0.9423], ["O", 0.3152, 0.7418, 0.8481], ["O", 0.9814, 0.496, 0.6657], ["O", 0.5738, 0.183, 0.9126], ["Al", 0.419, 0.0126, 0.7597], ["O", 0.2325, 0.0639, 0.9094], ["O", 0.4582, 0.3929, 0.8025], ["Al", 0.7141, 0.2453, 0.7454], ["O", 0.0117, 0.23, 0.7098], ["O", 0.4148, 0.027, 0.7176], ["N", 0.8635, 0.3855, 0.9082], ["O", 0.8404, 0.5532, 0.7106], ["O", 0.4982, 0.5144, 0.9597], ["Al", 0.2679, 0.4898, 0.7708], ["O", 0.9594, 0.8411, 0.9075], ["Zr", 0.3681, 0.1889, 0.8191], ["O", 0.1187, 0.4034, 0.8814], ["O", 0.1112, 0.3154, 0.7732], ["O", 0.2667, 0.6491, 0.76], ["Al", 0.6788, 0.5028, 0.6861], ["O", 0.3349, 0.3461, 0.9142], ["Zr", 0.5324, 0.6975, 0.6922], ["O", 0.9822, 0.9634, 0.9607], ["O", 0.6832, 0.8323, 0.6613], ["O", 0.89, 0.3111, 0.7521], ["Al", 0.0873, 0.0235, 0.8835], ["O", 0.1948, 0.1655, 0.8579], ["Al", 0.3202, 0.3197, 0.8751], ["Al", 0.1707, 0.0156, 0.7573], ["O", 0.1597, 0.3203, 0.6627], ["O", 0.3772, 0.695, 0.9555], ["O", 0.6968, 0.3076, 0.9642], ["Al", 0.6716, 0.1732, 0.8306], ["O", 0.9832, 0.9833, 0.666], ["Zr", 0.3348, 0.8392, 0.6908], ["N", 0.3198, 0.1652, 0.6677], ["Al", 0.0334, 0.1849, 0.7453], ["O", 0.9859, 0.6104, 0.7677], ["Al", 0.7528, 0.6369, 0.8056], ["Al", 0.04, 0.897, 0.8167], ["O", 0.4045, 0.8937, 0.7933], ["Al", 0.995, 0.8187, 0.9443], ["Zr", 0.8067, 0.8295, 0.754], ["Al", 0.9566, 0.3156, 0.7876], ["O", 0.2322, 0.893, 0.7558], ["O", 0.8469, 0.679, 0.6647], ["Al", 0.6087, 0.9294, 0.8871], ["O", 0.6895, 0.8262, 0.9583], ["Al", 0.1929, 0.1978, 0.9339], ["O", 0.4669, 0.7758, 0.903], ["Zr", 0.7959, 0.7499, 0.8746], ["O", 0.7064, 0.2315, 0.7071], ["Al", 0.649, 0.1438, 0.9454], ["Zr", 0.4997, 0.185, 0.6877], ["Zr", 0.5507, 0.6847, 0.9292], ["Zr", 0.0649, 0.4259, 0.9223], ["Al", 0.8104, 0.4579, 0.9415], ["N", 0.7313, 0.8672, 0.8972], ["O", 0.7822, 0.3094, 0.8546], ["O", 0.1657, 0.1457, 0.7329], ["Zr", 0.2049, 0.5385, 0.8459], ["O", 0.3724, 0.7044, 0.6635], ["O", 0.1602, 0.0473, 0.7968], ["N", 0.473, 0.2917, 0.8668], ["O", 0.7077, 0.6055, 0.7661], ["Zr", 0.9004, 0.3077, 0.6909], ["O", 0.6844, 0.3725, 0.7595], ["Al", 0.8276, 0.8282, 0.6787], ["N", 0.7218, 0.7537, 0.7122], ["O", 0.0333, 0.1184, 0.9102], ["Zr", 0.1498, 0.1659, 0.6857], ["O", 0.4737, 0.0085, 0.6628], ["O", 0.3544, 0.4692, 0.8553], ["O", 0.5468, 0.5374, 0.6669], ["O", 0.6359, 0.429, 0.9255], ["O", 0.9828, 0.9033, 0.8534], ["O", 0.5922, 0.5958, 0.8947], ["O", 0.8223, 0.5374, 0.8156], ["O", 0.0378, 0.5804, 0.8522], ["Zr", 0.8447, 0.0, 0.9321], ["O", 0.1621, 0.6239, 0.9158], ["Al", 0.3233, 0.7596, 0.9236], ["O", 0.1356, 0.6947, 0.7119], ["Al", 0.7246, 0.2152, 0.8894], ["N", 0.3366, 0.188, 0.9582], ["O", 0.146, 0.796, 0.6637], ["O", 0.9727, 0.4762, 0.9599], ["O", 0.7179, 0.0772, 0.913], ["O", 0.3474, 0.9227, 0.9135], ["Al", 0.612, 0.4464, 0.8871], ["Al", 0.9995, 0.6509, 0.6847], ["Al", 0.4671, 0.3597, 0.9408], ["O", 0.4555, 0.7941, 0.7159], ["O", 0.538, 0.1827, 0.8127], ["O", 0.7908, 0.1194, 0.9624], ["O", 0.5444, 0.3726, 0.7118], ["O", 0.865, 0.6488, 0.9578], ["N", 0.3634, 0.5872, 0.8044], ["N", 0.5909, 0.0513, 0.8627], ["Al", 0.1501, 0.7096, 0.7507], ["O", 0.3073, 0.0007, 0.8432], ["O", 0.1132, 0.7828, 0.8136], ["Zr", 0.493, 0.3774, 0.7561], ["O", 0.482, 0.025, 0.9617], ["Al", 0.9973, 0.5948, 0.8124], ["Al", 0.2916, 0.853, 0.8252], ["Al", 0.7156, 0.0261, 0.7771], ["O", 0.7967, 0.1647, 0.8046], ["O", 0.834, 0.1771, 0.6604], ["O", 0.6063, 0.0783, 0.7595], ["O", 0.7889, 0.559, 0.8768]]}, "definitions": "The barrier for holes is the channel's valence edge less the insulator's, and that for electrons is the insulator's conduction edge less the channel's. By our own rule, the glass's valence edge passes over one filled level for every 20 anions, which in oxides usually puts it 0.2 to 0.7 eV under the highest, and with nitrogen can put it further. Its conduction edge passes over up to as many empty levels that are spread over fewer than ten atoms.", "run_times": ["r²SCAN and HSE06 on the channel's crystal (4 atoms): 11 s on 16 vCPUs (Intel Xeon).", "melt, quench and vibrations of the glass with PET-MAD, 6 runs (113 atoms): 2,261 to 6,283 s each on 4 vCPUs (AMD EPYC).", "r²SCAN relaxation of the glass in the DFT code, 6 runs (113 atoms): 131 to 214 s each on 16 vCPUs (AMD EPYC, Intel Xeon).", "levels of the glass in the DFT code, once with HSE06 and twice with dielectric-dependent PBE0, 6 runs (113 atoms): 205 to 274 s each on 16 vCPUs (Intel Xeon).", "melt and quench of the insulator on the channel with PET-MAD, 10 runs (295 atoms): 807 to 1,757 s each on 16 vCPUs (AMD EPYC, Intel Xeon).", "r²SCAN relaxation of the stack in the DFT code, 10 runs (385 atoms): 275 to 1,203 s each on 16 vCPUs (AMD EPYC, Intel Xeon)."]}